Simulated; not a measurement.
{"formula": "Ca2Bi2Se5", "space_group": "P-3m1", "property": "point defect", "of": {"defect": "La on Ca's site"}, "method": {"name": "HSE06 supercell at one k-point, with the atoms held where r²SCAN+rVV10 left them after a search in PBEsol, and corrected for its size", "program": "VASP 6.6.1, with our DFT code for the band gap and the permittivities, and pydefect 0.10.1 for the correction"}, "notes": ["Charges from +1 to −1 were calculated, in a supercell of 63 atoms whose images lie 11.0 Å apart. There, at one mean-value k-point, away from Γ, VASP relaxed ten defect structures with PBEsol, and then, with r²SCAN+rVV10, the best at each charge that the defect held. A relaxation stops, often at its first step in the second functional, once it is predicted to gain under 4 meV more in the first or 8 meV in the second, and that gain is counted. One that runs out of steps may have up to 50 meV left. The size correction (after Kumagai and Oba) uses a static permittivity of 12 to 37 by axis.", "Only the nearest neighbours are listed, so longer bonds may be left out.", "A shallow level's depth isn't the hybrid's own, since the model takes its mass and permittivity from the study in r²SCAN.", "The remaining notes are on the crystal's structure and ground state.", "The ground state's two gaps alone don't show whether spin–orbit coupling has inverted the bands.", "Without spin–orbit coupling, the gap in r²SCAN+rVV10 of a compound of Pb, Bi or Po can be far wider than the real one, as it is in PbTe and Bi₂Te₃.", "With spin–orbit coupling a gap in r²SCAN+rVV10 is usually too narrow, unless the bands are inverted, so it needn't be nearer the real one than the gap without."], "caution": "Some of these results are doubtful; see the notes after them.", "values": {"host_band_gap_eV": 1.44, "stable_charges": [1, 0], "transition_levels": [{"charges": "+1/0", "above_valence_band_eV": 1.44, "below_conduction_band_eV": 0.0, "kind": "shallow donor"}]}, "structure": {"cell": {"a": 4.163, "c": 16.638}, "sites": [["Ca", "2d", "1/3", "2/3", 0.1027], ["Bi", "2c", 0, 0, 0.3227], ["Se", "1a", 0, 0, 0], ["Se", "2d", "1/3", "2/3", 0.4147], ["Se", "2d", "1/3", "2/3", 0.7955]], "relaxed_in": "r²SCAN+rVV10", "starting_structure": "a calculated one, made by putting other elements into a structure from the Materials Project or the Crystallography Open Database and relaxing it with the learned potential PET-OMat"}, "ground_state": {"method": "r²SCAN+rVV10", "program": "our DFT code", "energy_above_hull_meV_per_atom": 15, "magnetic_order": "none"}, "notes_on_the_results": {"notes": ["VASP then ran HSE06 on two of the defect's structures and on the perfect cell, with the atoms held. Those are the states that were stable in r²SCAN or might become so, with any other spin that lay lowest in PBEsol but that neither of the two could hold, and the hybrid hasn't tested any other charge. The valence-band top is the perfect cell's highest level, moved by r²SCAN's step from its k-point to the true top, and the gap of 1.4 eV is HSE06's by our DFT code. These values leave out spin–orbit coupling, which narrows the ground state's gap by 0.69 eV.", "As the Fermi level rises through the gap, the defect's charge goes from +1 to 0. (+1/0) is shallow: no deeper state of its electron was found, and a hydrogen-like model with a calculated band mass of 0.28 free-electron masses binds it by under 0.01 eV. No negative state was found to be stable in the gap.", "Counting from the valence-band top, the study from r²SCAN+rVV10's energies, in the same gap, has (+1/0) shallow, under 0.01 eV from the conduction-band bottom by a hydrogen-like model.", "At a charge of +1, it has 6 Se at 2.97 Å, where Ca had 6 Se at 2.94 Å.", "In HSE06 some of the charge is in a band at a charge of 0, so that state is left out.", "Where La has a partly filled d or f shell, its levels are less sure, since its structures and spins come from semilocal functionals, and a hybrid too can misplace such a shell. At a charge of −1 the extra electrons spread widely from each of the search's usual starting structures that settled in PBEsol, whose conduction band lies too low. So four distorted starting structures were relaxed again at a k-point where that band lies 0.30 eV higher. None gave a settled structure with those electrons localised in the gap. A DX centre isn't ruled out.", "These further numbers aren't settled. A state at a charge of 0 isn't counted, since some of the charge is in a band. If it is counted, then by HSE06's own states, at +1 and 0, (+1/0) lies 0.35 eV inside the conduction band. The energy of so spread an electron depends on the cell. At its one k-point, the perfect crystal's lowest empty level lies 0.49 eV above the conduction-band bottom, and the electron gains up to 0.07 eV by exchange with itself."], "on_the_method": {"known_error": "Twenty donors' levels were 0.13 eV from measured ones on average, but the eight deeper than 0.1 eV were 0.3 off and the worst 1.2."}}, "run_times": {"this_property": ["Our DFT code, r²SCAN single point, 2 runs (9 atoms): 6 s (36 k-points) and 13 s (225 k-points) on 4 vCPUs (AMD EPYC).", "Our DFT code, r²SCAN single point with band energies, 2 runs (9 atoms, 36 k-points): 7 s (bands at 5 k-points) and 18 s (bands at 59 k-points) on 4 vCPUs (AMD EPYC).", "Our DFT code, HSE06 single point (9 atoms, 98 k-points): 47 s on 16 vCPUs (AMD EPYC).", "Our DFT code, r²SCAN single point with band energies (9 atoms, 98 k-points, bands at 4 k-points): 9 s on 4 vCPUs (AMD EPYC).", "Our DFT code, r²SCAN DFPT Γ-point phonons, permittivity and Born charges with their ground state (9 atoms, 144 k-points, further k-points of its own for the field's response): 55 s on 16 vCPUs (AMD EPYC).", "pydefect, finite-size charge corrections, 13 runs: 2 to 4 s each on 4 vCPUs (AMD EPYC), summing to 31 s.", "Its runs, timed or not, include those on the perfect crystal, and the semilocal search for the defect's structures."]}}